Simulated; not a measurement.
{"formula": "RbZnInO3", "space_group": "P2_1/m", "property": "refractive index and optical absorption", "method": {"name": "r²SCAN by independent particles, moved to HSE06's gap, without excitons, local fields, phonons or spin–orbit coupling", "program": "dft", "known_error": "In our tests on 54 crystals with direct gaps over 1.2 eV, it missed the refractive index measured below the gap by 3% on average, while Abbe numbers were about a quarter too high, and absorption near the edge was often only half the measured."}, "notes": ["The onsets share the error of HSE06's gap. In our tests on 31 oxides and halides of Zn, Cd, Ga, In, Ge, Sn or Sb, HSE06's gap was nearly always narrower than the measured one, by 0.55 eV on average.", "The remaining notes are on the crystal's structure and ground state.", "The gap of an oxide of Zn, Cd, In or tetravalent Sn in r²SCAN is often half the real one."], "structure": {"cell": {"a": 6.551, "b": 3.284, "c": 9.726, "beta": 108.94}, "sites": [["Rb", "2e", 0.201, 0.25, 0.1969], ["Zn", "2e", 0.3876, 0.25, 0.8936], ["In", "2e", 0.8139, 0.25, 0.3852], ["O", "2e", 0.4043, 0.25, 0.6952], ["O", "2e", 0.7086, 0.25, 0.0426], ["O", "2e", 0.9585, 0.25, 0.6144]], "relaxed_in": "r²SCAN", "starting_structure": "a calculated one from the Alexandria database"}, "values": {"refractive_index_at_long_wavelengths": 1.83, "electronic_permittivity": 3.34, "refractive_index_at_589_nm": 1.88, "refractive_index_at_589_nm_by_polarisation": {"at 22° from a": 1.82, "at 41° from c": 1.91, "along b": 1.93}, "birefringence_at_long_wavelengths": 0.1, "birefringence_at_589_nm": 0.111, "abbe_number": 18, "onset_of_direct_absorption_at_1_per_μm_eV": 2.98, "onset_above_band_gap_eV": 0.11, "onset_of_direct_absorption_at_10_per_μm_eV": 4.24, "direct_absorption_at_589_nm_per_μm": 0, "efficiency_of_an_ideal_solar_cell_0.5_μm_thick_by_direct_absorption_percent": 4.5}, "ground_state": {"method": "r²SCAN", "program": "dft", "energy_above_hull_meV_per_atom": 88, "magnetic_order": "none"}, "notes_on_the_results": {"notes": ["Every transition is moved up by 1.06 eV, which makes the least direct gap 2.90 eV, as in HSE06. The band gap in HSE06 is 2.87 eV, and without phonons nothing is absorbed between the two.", "The transition across r²SCAN's least direct gap, at Γ, is weak: its Kane energy 2|p|²/m is 0.49 eV, as a mean over polarisations. The first transition at that point whose mean Kane energy is 1 eV or more lies 0.41 eV higher.", "Some polarisation reaches 1 per μm at 2.93 eV, and at 3.30 eV all of them do, a spread of 0.38 eV. The first polarisation lies along b and the last at 36° from c, 90° apart.", "Up to 10 eV, the mean ε₂, smoothed by 0.1 eV, has a peak of 2.9 at 8.8 eV.", "Sunlight (AM1.5G) offers 2.6 mA/cm² above the band gap of 2.87 eV, of which a film 500 nm thick on a mirror, with no reflection at its front, absorbs 1.9. With only the radiative loss of a perfect absorber with that gap, a film's efficiency would be 4.5%."]}, "run_times": {"this_property": ["HSE06 single point with band energies (12 atoms, 48 k-points, bands at 2 k-points): 17 s on 16 vCPUs (Intel Xeon).", "r²SCAN single point with independent-particle optics (12 atoms, 96 k-points, 48-point k-mesh for the optics, 93 bands, k·p interpolation between the k-points): 59 s on 4 vCPUs (Intel Xeon).", "r²SCAN single point with independent-particle optics (12 atoms, 96 k-points, 1 k-point for the optics, 19 empty bands): 21 s on 4 vCPUs (Intel Xeon).", "Together these used 9.9 vCPU-minutes."]}}